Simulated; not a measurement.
{"series": "Core levels after adsorption of NHx on bare C54-TiSi₂(001)", "what_changes": "the number of H", "about": "These values are gathered from the members' own records, and the series may have further members that aren't given here. A pair of members is compared in the methods that have both. The methods disagree on it if two put it in opposite orders, each by more than any stated margin, and it's otherwise too close to tell if one is within that margin. Signs are counted likewise. A percentage is null where the mean size is within the margin. Agreement between methods doesn't show that they're right.", "quantities": [{"quantity": "N 1s binding energy from the Fermi level, in eV", "methods_and_checks": ["Plane-wave PAW DFT in VASP 6.6.1, as the difference of total energies with and without a core hole, corrected on a surface for the hole's periodic images. Each functional takes the same structure, which r²SCAN+rVV10 in our DFT code relaxed, mostly from a learned potential's proposal. Each element's binding energies are tied to one measured line, so the functionals' agreement on their size shows little, and it's their changes between members that test them. The runs have a frozen core, and on our test molecules r²SCAN's 2p shifts of Al, Si, P and S were on average 6 to 7% larger than all-electron PySCF's, by up to 0.6 eV, and some metals' were off by as large a share or more. A small shift whose initial- and final-state parts nearly cancel can be off by a larger one. A member with unlike atoms of an element gives the sort that its note names. Unless the quantity names an element, that atom can be of another element from one member to the next, as the one that binds comes first. Outside metals each face has its own zero, its vacuum level, so a change of binding energy between faces includes that of their potentials, and spectra wouldn't show it as it stands. Members can differ in their site and coverage, and their own records have the known errors."], "members": [{"member": "N", "note": "1s of N, bonded to 2 Si and 2 Ti of the surface; its sort is unchecked against measurements", "r²SCAN": 396.73, "RPBE": 396.75, "PBEsol": 396.96}, {"member": "NH", "note": "1s of N in NH, bonded to H, and to 2 Si and 2 Ti of the surface; its sort is unchecked against measurements", "r²SCAN": 398.68, "RPBE": 398.62, "PBEsol": 398.77}, {"member": "NH2", "note": "1s of N in NH2, bonded to 2 H, and to Si and Ti of the surface; its sort is unchecked against measurements", "r²SCAN": 398.9, "RPBE": 398.84, "PBEsol": 398.91}, {"member": "NH3", "note": "1s of N in NH3, bonded to 3 H, and to Ti of the surface; its sort is unchecked against measurements", "r²SCAN": 400.78, "RPBE": 400.63, "PBEsol": 400.62}], "agreement": {"margin": 0.1, "all methods": {"on_each_member's_sign": {"agree": 4, "disagree": 0}, "on_each_pair's_order": {"agree": 6, "disagree": 0}}, "RPBE against r²SCAN": {"on_each_member's_sign": {"agree": 4, "disagree": 0}, "on_each_pair's_order": {"agree": 6, "disagree": 0}, "mean_difference": -0.0625, "mean_absolute_difference_as_percent_of_the_mean_size": 0.0, "mean_absolute_difference_in_changes_between_members_as_percent_of_their_mean_size": 4.1}, "PBEsol against r²SCAN": {"on_each_member's_sign": {"agree": 4, "disagree": 0}, "on_each_pair's_order": {"agree": 6, "disagree": 0}, "mean_difference": 0.0425, "mean_absolute_difference_as_percent_of_the_mean_size": 0.0, "mean_absolute_difference_in_changes_between_members_as_percent_of_their_mean_size": 10.1}}}, {"quantity": "shift from the substrate's own line, of a surface atom that the species has changed, in eV", "methods_and_checks": ["Plane-wave PAW DFT in VASP 6.6.1, as the difference of total energies with and without a core hole, corrected on a surface for the hole's periodic images. Each functional takes the same structure, which r²SCAN+rVV10 in our DFT code relaxed, mostly from a learned potential's proposal. Each element's binding energies are tied to one measured line, so the functionals' agreement on their size shows little, and it's their changes between members that test them. The runs have a frozen core, and on our test molecules r²SCAN's 2p shifts of Al, Si, P and S were on average 6 to 7% larger than all-electron PySCF's, by up to 0.6 eV, and some metals' were off by as large a share or more. A small shift whose initial- and final-state parts nearly cancel can be off by a larger one. A member with unlike atoms of an element gives the sort that its note names. Unless the quantity names an element, that atom can be of another element from one member to the next, as the one that binds comes first. Outside metals each face has its own zero, its vacuum level, so a change of binding energy between faces includes that of their potentials, and spectra wouldn't show it as it stands. Members can differ in their site and coverage, and their own records have the known errors."], "members": [{"member": "N", "note": "2p3/2 of surface Ti bonded to 6 Si, and to N of the species; its sort is unchecked against measurements", "r²SCAN": 0.53, "RPBE": 0.49, "PBEsol": 0.5}, {"member": "NH", "note": "2p3/2 of surface Ti bonded to 7 Si, and to N of the species; its sort is unchecked against measurements", "r²SCAN": 0.39, "RPBE": 0.36, "PBEsol": 0.37}, {"member": "NH2", "note": "2p3/2 of surface Ti bonded to 7 Si, and to N of the species; its sort is unchecked against measurements", "r²SCAN": 0.61, "RPBE": 0.56, "PBEsol": 0.55}, {"member": "NH3", "note": "2p3/2 of surface Ti bonded to 8 Si, and to N of the species; its sort is unchecked against measurements", "r²SCAN": 0.66, "RPBE": 0.6, "PBEsol": 0.6}], "agreement": {"margin": 0.1, "all methods": {"on_each_member's_sign": {"agree": 4, "disagree": 0}, "on_each_pair's_order": {"agree": 3, "disagree": 0, "too_close_to_tell": 3}}, "RPBE against r²SCAN": {"on_each_member's_sign": {"agree": 4, "disagree": 0}, "on_each_pair's_order": {"agree": 4, "disagree": 0, "too_close_to_tell": 2}, "mean_difference": -0.045, "mean_absolute_difference_as_percent_of_the_mean_size": 8.2, "mean_absolute_difference_in_changes_between_members_as_percent_of_their_mean_size": 11.2}, "PBEsol against r²SCAN": {"on_each_member's_sign": {"agree": 4, "disagree": 0}, "on_each_pair's_order": {"agree": 3, "disagree": 0, "too_close_to_tell": 3}, "mean_difference": -0.0425, "mean_absolute_difference_as_percent_of_the_mean_size": 7.8, "mean_absolute_difference_in_changes_between_members_as_percent_of_their_mean_size": 16.9}}}]}